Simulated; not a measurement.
{"formula": "Cr3Ir", "space_group": "Pm-3n", "property": "sound speeds, the Debye temperature, and rough estimates of the thermal conductivity", "method": {"name": "Christoffel's equation for sound, starting from the crystal as relaxed in rev-vdW-DF2", "program": "VASP 6.6.1", "run_in": "rev-vdW-DF2", "by_quantity": ["Debye temperature, longitudinal speed of sound, transverse speed of sound: rev-vdW-DF2, from the elastic constants"], "in_general": "The elastic constants, from strained cells in the ground state's own method, give the speeds and the Debye temperature. Cahill's model gives the conductivity of a glass, and Slack's formula a rough one for the crystal, with no scattering calculated and the anharmonicity guessed from Poisson's ratio. In our test on 51 measured crystals, with r²SCAN's elastic constants, Slack's was typically off by a factor of 2.6, either way. The ground state's own program gives the stresses. Our own scripts fit the elastic constants to them, and apply the published formulas."}, "structure": {"cell": {"a": 4.635}, "sites": [["Cr", "6c", 0.25, 0, 0.5], ["Ir", "2a", 0, 0, 0]], "relaxed_in": "rev-vdW-DF2", "starting_structure": "a measured one from the Crystallography Open Database"}, "values": {"longitudinal_sound_speed_of_a_polycrystal_in_km/s": 5.63, "shear_sound_speed_of_a_polycrystal_in_km/s": 3.02, "Debye_mean_of_the_sound_speeds_in_km/s": 3.35, "highest_sound_speed_in_any_direction_in_km/s": 5.99, "lowest_sound_speed_in_any_direction_in_km/s": 2.73, "acoustic_impedance_of_a_polycrystal_in_MRayl": 65.4, "Debye_temperature_from_the_elastic_constants_in_K": 431, "least_lattice_thermal_conductivity_at_300_K_by_Cahill's_model_in_W/(m_K)": 1.05, "lattice_thermal_conductivity_at_300_K_by_Slack's_formula_in_W/(m_K)": null}, "notes_on_the_results": {"notes": ["Sound, from the elastic constants by VASP's rev-vdW-DF2: in a polycrystal 5.63 km/s lengthwise and 3.02 in shear, from a bulk modulus of 227 GPa, a shear modulus of 106 GPa and a density of 11.62 g/cm³. Its acoustic impedance is 65.4 MRayl.", "The three waves' speeds in km/s are 5.99, 2.73 and 2.73 along a. Over all directions they range from 2.73 to 5.99.", "Debye temperature: 431 K, from a mean speed of 3.35 km/s, which is over the single crystal's directions and weights the slowest waves most.", "Cahill's model gives 1.05 W/(m K) at 300 K for the conductivity that its lattice would have as a glass, which is roughly the least that it could have.", "In rev-vdW-DF2 it is a metal, whose electrons carry and scatter heat, so Slack's estimate is left out."]}, "run_times": {"this_calculation": ["The learned potential PET-OMat, finite-difference Hessian to precondition DFT's relaxation, 7 runs (8 atoms): 7 to 9 s each on 4 vCPUs (AMD EPYC), summing to 56 s.", "VASP, rev-vdW-DF2 relaxation in a fixed cell for the elastic constants, 7 runs (8 atoms, 15×15×15 k-mesh, spin-polarised): from 26 min (2 steps) to 4.5 h (3 steps) on 16 vCPUs, summing to 19 h.", "Together these used 309 vCPU-hours."]}}